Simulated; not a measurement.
{"material": "amorphous SiO₂/largely crystalline HfO₂ with an oxide layer of 50% Ca and 50% Sn", "family": "dipole layers between amorphous silica and largely crystalline hafnia", "design": {"dopant": "Sn", "codopant": "Ca", "share": 50}, "added_cations_1e14_per_cm2": {"Ca": 3.63, "Sn": 3.63}, "method": "Learned potentials made this structure. NEP89 quenched the two films, and PET-MAD relaxed them, and then, with every mass set to 25 u, melted the middle of the stack at 5000 K, held it at 3200 K for 4.5 ps, cooled it to 1400 K in 9 ps and then to 100 K, and relaxed it. r²SCAN at 500 eV (PAW, Γ point, dipole correction) then relaxed it for up to 12 steps, towards 0.12 eV/Å. Atoms tagged 0 stayed where the potentials put them, and those tagged 2 moved as one body. The undoped stacks' and crystalline oxides' values were calculated beforehand in the DFT code, with the same PAW files. A threshold shift is the vacuum step of a blank, which is the same stack with a layer of HfO₂, less this stack's.", "check_against_measurements": "This method missed its check: for six elements, differences between mean shifts were 0.32 V off, where 0.25 was allowed and predicting no change gives 0.44. That supports a large change's direction, and not its size. The other quantities are unchecked. No measured shift was compared for Ca. No measured shift was compared for Sn.", "limits": "There is no silicon channel, gate metal or fixed charge, and the layer was put at the interface by hand. The potentials have no explicit long-range electrostatics. PET-MAD's energies favour large dipoles more than r²SCAN's do, so it probably exaggerates differences between layers. The slab's free faces can set its gap. The melt's height is fixed by an assumed volume for each oxide, which the added thickness mostly repeats.", "note": "This is one small glass. Its step scatters from glass to glass by 0.6 to 1.2 V, depending on the layer, so only the mean of many is a prediction. A state's shares are as the DFT code divides it among the atoms, and another division would give other shares.", "zero_of_the_shifts": "The blank only adds HfO₂ to HfO₂, which should shift nothing, yet its vacuum step lies 0.26 ± 0.05 V from that of the stack with no layer, for an unknown cause. So the zero of these shifts is unsure by about that much, and those from the blank were mostly more negative than the measured ones.", "threshold_shift_of_all_cells_V": {"mean": -0.522, "standard_error": 0.074, "cells": 123, "mean_from_the_stack_with_no_layer": -0.273}, "r2SCAN": {"vacuum_step_hafnia_less_silica_eV": -1.674, "slab_gap_eV": 2.273, "highest_filled_state_shares": {"O": 0.95, "Si": 0.03, "Hf": 0.0, "Sn": 0.0, "Ca": 0.02}, "lowest_empty_state_shares": {"O": 0.58, "Si": 0.03, "Hf": 0.09, "Sn": 0.29, "Ca": 0.01}, "threshold_shift_V": 0.055, "largest_force_left_eV_per_angstrom": 0.106, "dopants": {"Ca": {"effective_coordination_number": 4.04, "oxygen_bond_angstrom": 2.31, "share_of_its_oxygens_on_Si": 0.76, "share_of_its_oxygens_on_Hf": 0.35}, "Sn": {"effective_coordination_number": 5.04, "oxygen_bond_angstrom": 2.045, "share_of_its_oxygens_on_Si": 0.42, "share_of_its_oxygens_on_Hf": 0.58}}, "Si_O_Si_bridges": 38, "oxygens_on_one_Si": 19, "O_O_bonds": 0}, "structure_from_the_learned_potentials": {"cell_angstrom": [10.5, 10.5, 29.0], "elements": "O O O O O O Si Si O Si Si O Si Si O O O Si O O O O O Si O Si O O O O O O Si O O Si Si Si O Si O O O O Si O O O Si O O Si Si Si O Si O O O Si O Si O O O Si O O O Si O O O Hf O Hf O O Hf O O O O O Hf Hf O O O O O O Hf O Hf O O O O Hf O O O O O O Hf Hf Hf Hf O O Hf O O O Hf Hf O O O Hf O O O Hf Hf Hf O Hf O O O Hf Hf O O Hf O O O O O Hf Sn O Sn O O O O O Ca O Ca O O O Ca Sn Sn Ca O O", "tags": "01001011010111000000111110000110010111011001010100001110001000111111111121122112221212221211211211112221111212112222212221212222212112111211211111111111111111111111", "positions_angstrom": [[6.141, 8.973, 7.374], [8.236, 3.664, 10.804], [9.391, 1.949, 9.134], [10.166, 5.298, 6.328], [1.01, 7.727, 9.894], [6.963, 2.756, 8.487], [8.357, 3.212, 9.229], [9.815, 8.547, 14.89], [1.742, 6.793, 5.556], [4.247, 10.337, 10.537], [8.683, 5.002, 6.934], [8.39, 0.227, 11.132], [6.928, 9.982, 11.212], [1.77, 1.626, 11.267], [5.403, 3.307, 6.529], [3.148, 7.397, 7.733], [1.824, 9.548, 8.057], [3.17, 6.574, 6.328], [3.683, 3.306, 8.507], [4.172, 9.455, 9.124], [5.698, 0.586, 10.704], [5.04, 1.032, 14.054], [6.076, 2.243, 16.304], [2.954, 3.861, 9.874], [3.358, 7.232, 11.042], [0.199, 6.823, 6.078], [8.494, 9.266, 6.65], [4.538, 7.1, 5.6], [6.724, 8.22, 5.079], [1.667, 2.932, 10.327], [9.614, 4.827, 13.008], [7.877, 6.436, 6.713], [0.592, 8.653, 8.644], [8.944, 6.348, 11.422], [10.077, 9.801, 9.128], [9.049, 0.411, 9.649], [10.186, 6.41, 12.49], [5.186, 10.023, 13.373], [7.638, 0.006, 8.888], [4.795, 2.099, 15.284], [4.149, 9.696, 12.103], [3.407, 5.007, 6.58], [8.854, 4.558, 8.508], [6.82, 4.906, 12.541], [5.357, 8.448, 6.017], [6.698, 10.035, 12.856], [4.016, 9.436, 6.359], [0.684, 6.443, 15.808], [8.147, 7.855, 5.868], [7.968, 3.675, 6.249], [6.979, 1.038, 6.541], [7.304, 10.127, 7.362], [9.825, 3.762, 14.328], [2.005, 6.593, 10.507], [3.713, 6.326, 14.563], [4.506, 4.257, 7.496], [0.11, 7.644, 7.48], [5.345, 5.358, 8.409], [8.353, 8.103, 19.416], [3.329, 9.028, 7.808], [9.567, 7.525, 5.1], [6.842, 2.643, 6.877], [4.706, 3.548, 14.447], [6.605, 8.551, 10.652], [1.173, 6.229, 11.93], [4.347, 4.985, 15.237], [2.192, 5.306, 9.574], [1.557, 2.34, 18.225], [4.003, 4.0, 11.061], [8.206, 4.92, 11.844], [10.288, 7.622, 13.552], [0.392, 0.723, 11.403], [10.274, 3.518, 23.919], [1.526, 0.95, 19.737], [10.292, 10.216, 20.133], [10.272, 10.208, 22.394], [5.022, 9.09, 22.106], [6.871, 0.032, 20.276], [4.876, 5.871, 19.583], [5.021, 6.368, 21.907], [5.023, 3.838, 22.097], [6.77, 3.519, 23.917], [8.558, 2.476, 17.86], [8.522, 9.093, 22.101], [4.94, 1.393, 19.876], [6.772, 4.957, 22.387], [10.274, 6.324, 23.859], [10.27, 1.075, 23.871], [8.62, 7.642, 15.52], [1.521, 9.088, 22.102], [8.022, 5.294, 17.894], [10.024, 6.891, 18.14], [1.521, 7.616, 23.491], [3.203, 10.22, 20.26], [1.792, 3.1, 16.393], [8.523, 3.843, 22.105], [6.359, 8.5, 16.91], [5.193, 4.378, 18.359], [1.691, 9.794, 14.124], [3.522, 8.914, 18.67], [5.03, 1.117, 21.91], [8.522, 6.37, 21.904], [3.269, 8.764, 23.921], [3.388, 8.978, 16.614], [8.795, 4.336, 15.451], [0.669, 1.368, 15.706], [6.765, 9.188, 18.716], [1.522, 2.369, 23.496], [8.601, 1.374, 19.634], [5.021, 7.617, 23.494], [10.284, 5.039, 20.258], [4.823, 8.823, 14.363], [10.274, 4.955, 22.388], [3.272, 6.322, 23.863], [1.526, 6.365, 21.905], [10.27, 8.765, 23.918], [3.272, 10.202, 22.393], [1.956, 10.328, 16.01], [6.771, 6.325, 23.862], [6.772, 8.766, 23.92], [8.523, 1.123, 21.91], [1.435, 3.871, 19.71], [1.524, 3.836, 22.101], [5.221, 7.968, 19.436], [3.273, 3.516, 23.918], [3.273, 4.954, 22.388], [8.521, 7.62, 23.489], [5.024, 2.371, 23.492], [3.274, 1.074, 23.862], [8.645, 6.134, 19.733], [1.518, 1.116, 21.913], [1.668, 7.929, 18.86], [3.125, 5.075, 20.2], [6.772, 10.208, 22.395], [4.925, 7.6, 15.967], [0.191, 9.04, 16.285], [8.599, 10.342, 18.102], [8.522, 2.37, 23.496], [2.986, 0.811, 10.533], [1.525, 10.243, 18.092], [6.776, 1.076, 23.87], [4.99, 10.482, 18.44], [10.438, 2.321, 20.074], [10.234, 8.947, 18.453], [6.866, 3.565, 17.77], [1.188, 4.661, 17.88], [9.272, 6.008, 16.443], [5.661, 5.671, 15.917], [6.802, 5.412, 20.249], [3.774, 6.811, 17.792], [6.665, 2.407, 19.524], [3.146, 2.334, 20.053], [2.846, 7.881, 13.14], [0.814, 3.901, 14.849], [5.51, 3.092, 12.164], [3.345, 1.649, 15.953], [3.245, 4.445, 16.294], [9.395, 2.27, 13.88], [5.318, 6.898, 9.905], [1.773, 6.484, 17.444], [0.346, 0.798, 13.461], [8.751, 1.122, 16.024], [1.97, 1.911, 12.874], [9.41, 10.018, 14.294]]}, "structure_after_r2SCAN": {"cell_angstrom": [10.5, 10.5, 29.0], "elements": "O O O O O O Si Si O Si Si O Si Si O O O Si O O O O O Si O Si O O O O O O Si O O Si Si Si O Si O O O O Si O O O Si O O Si Si Si O Si O O O Si O Si O O O Si O O O Si O O O Hf O Hf O O Hf O O O O O Hf Hf O O O O O O Hf O Hf O O O O Hf O O O O O O Hf Hf Hf Hf O O Hf O O O Hf Hf O O O Hf O O O Hf Hf Hf O Hf O O O Hf Hf O O Hf O O O O O Hf Sn O Sn O O O O O Ca O Ca O O O Ca Sn Sn Ca O O", "tags": "01001011010111000000111110000110010111011001010100001110001000111111111121122112221212221211211211112221111212112222212221212222212112111211211111111111111111111111", "positions_angstrom": [[6.141, 8.973, 7.374], [8.091, 3.58, 10.767], [9.391, 1.949, 9.134], [10.166, 5.298, 6.328], [0.981, 7.706, 9.89], [6.963, 2.756, 8.487], [8.355, 3.193, 9.202], [9.581, 8.267, 14.62], [1.742, 6.793, 5.556], [4.18, 10.335, 10.504], [8.683, 5.002, 6.934], [8.316, 0.23, 11.148], [6.866, 9.979, 11.174], [1.62, 1.567, 11.138], [5.403, 3.307, 6.529], [3.148, 7.397, 7.733], [1.824, 9.548, 8.057], [3.17, 6.574, 6.328], [3.683, 3.306, 8.507], [4.172, 9.455, 9.124], [5.618, 0.603, 10.722], [4.716, 0.663, 13.988], [5.814, 1.924, 16.076], [2.812, 3.809, 9.793], [3.285, 7.046, 10.937], [0.199, 6.823, 6.078], [8.494, 9.266, 6.65], [4.538, 7.1, 5.6], [6.724, 8.22, 5.079], [1.52, 2.858, 10.183], [9.42, 4.686, 12.866], [7.877, 6.436, 6.713], [0.592, 8.653, 8.644], [8.818, 6.24, 11.272], [10.077, 9.801, 9.128], [9.076, 0.415, 9.696], [10.088, 6.213, 12.3], [5.052, 9.754, 13.242], [7.638, 0.006, 8.888], [4.497, 1.791, 15.12], [4.047, 9.529, 11.947], [3.407, 5.007, 6.58], [8.854, 4.558, 8.508], [6.61, 4.904, 12.39], [5.357, 8.448, 6.017], [6.581, 9.937, 12.814], [4.016, 9.436, 6.359], [0.344, 6.098, 15.544], [8.147, 7.855, 5.868], [7.968, 3.675, 6.249], [6.979, 1.038, 6.541], [7.304, 10.127, 7.362], [9.579, 3.499, 14.097], [1.921, 6.466, 10.376], [3.36, 6.037, 14.366], [4.506, 4.257, 7.496], [0.11, 7.644, 7.48], [5.345, 5.358, 8.409], [7.94, 7.664, 19.292], [3.329, 9.028, 7.808], [9.567, 7.525, 5.1], [6.842, 2.643, 6.877], [4.357, 3.218, 14.26], [6.573, 8.561, 10.586], [1.058, 5.975, 11.738], [4.012, 4.678, 14.988], [2.06, 5.226, 9.379], [1.207, 1.948, 17.995], [3.749, 3.938, 11.067], [8.02, 4.871, 11.742], [10.232, 7.442, 13.322], [0.228, 0.66, 11.166], [9.933, 3.008, 23.649], [1.226, 0.525, 19.498], [10.011, 9.717, 19.866], [9.931, 9.698, 22.124], [4.682, 8.58, 21.836], [6.516, -0.402, 20.014], [4.55, 5.427, 19.322], [4.681, 5.858, 21.637], [4.682, 3.328, 21.827], [6.429, 3.009, 23.646], [8.247, 2.059, 17.643], [8.181, 8.584, 21.831], [4.63, 0.912, 19.613], [6.431, 4.447, 22.117], [9.934, 5.814, 23.589], [9.929, 0.565, 23.6], [8.376, 7.302, 15.131], [1.18, 8.578, 21.832], [7.668, 4.894, 17.609], [9.539, 6.552, 17.889], [1.18, 7.106, 23.22], [2.872, 9.713, 20.001], [1.461, 2.727, 16.186], [8.182, 3.333, 21.835], [6.176, 8.063, 16.665], [4.843, 3.951, 18.065], [1.499, 9.59, 13.865], [3.194, 8.476, 18.371], [4.689, 0.607, 21.64], [8.181, 5.861, 21.634], [2.928, 8.254, 23.651], [3.131, 8.597, 16.279], [8.51, 4.007, 15.203], [0.388, 1.039, 15.477], [6.452, 8.724, 18.502], [1.181, 1.859, 23.225], [8.291, 0.907, 19.377], [4.681, 7.108, 23.223], [9.914, 4.579, 19.979], [4.724, 8.438, 14.084], [9.933, 4.445, 22.117], [2.932, 5.812, 23.593], [1.186, 5.856, 21.635], [9.93, 8.256, 23.648], [2.931, 9.693, 22.122], [1.702, 9.989, 15.782], [6.43, 5.815, 23.592], [6.432, 8.257, 23.649], [8.182, 0.613, 21.64], [1.061, 3.48, 19.434], [1.183, 3.326, 21.831], [4.901, 7.531, 19.199], [2.932, 3.006, 23.648], [2.932, 4.444, 22.118], [8.18, 7.111, 23.219], [4.683, 1.861, 23.222], [2.934, 0.564, 23.592], [8.279, 5.708, 19.466], [1.177, 0.606, 21.642], [1.368, 7.41, 18.377], [2.798, 4.605, 19.914], [6.432, 9.699, 22.124], [4.732, 7.249, 15.7], [-0.063, 8.713, 16.009], [8.309, 9.904, 17.849], [8.182, 1.86, 23.226], [2.92, 0.808, 10.496], [1.283, 9.818, 17.847], [6.436, 0.566, 23.6], [4.653, 10.028, 18.154], [10.104, 1.842, 19.838], [9.975, 8.517, 18.162], [6.56, 3.163, 17.586], [0.827, 4.296, 17.609], [8.939, 5.693, 16.179], [5.374, 5.31, 15.603], [6.459, 4.917, 19.969], [3.581, 6.433, 17.501], [6.34, 1.968, 19.285], [2.844, 1.84, 19.796], [2.663, 7.698, 12.969], [0.556, 3.586, 14.639], [5.414, 3.036, 11.899], [3.061, 1.37, 15.828], [2.857, 4.229, 16.065], [9.151, 2.028, 13.592], [5.275, 6.956, 9.829], [1.681, 5.955, 16.956], [0.115, 0.575, 13.248], [8.404, 0.783, 15.763], [1.721, 1.754, 12.759], [9.2, 9.752, 14.04]]}, "run_times": ["melt and quench of 2 cells with the learned potential PET-MAD, 64 runs (164 atoms): 2,916 to 5,098 s each on 4 vCPUs (AMD EPYC, Intel Xeon).", "r²SCAN relaxation, 128 runs (164 atoms): 119 to 1,020 s each on 16 vCPUs (AMD EPYC, Intel Xeon).", "HSE06 single point, 2 runs (164 atoms): 821 to 843 s each on 16 vCPUs (Intel Xeon)."]}